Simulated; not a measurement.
{"material": "amorphous SiO₂/largely crystalline HfO₂ with an oxide layer of 50% V and 50% Y", "family": "dipole layers between amorphous silica and largely crystalline hafnia", "design": {"dopant": "V", "codopant": "Y", "share": 50}, "added_cations_1e14_per_cm2": {"V": 3.63, "Y": 3.63}, "method": "Learned potentials made this structure. NEP89 quenched the two films, and PET-MAD relaxed them, and then, with every mass set to 25 u, melted the middle of the stack at 5000 K, held it at 3200 K for 4.5 ps, cooled it to 1400 K in 9 ps and then to 100 K, and relaxed it. r²SCAN at 500 eV (PAW, Γ point, dipole correction) then relaxed it for up to 12 steps, towards 0.12 eV/Å. Atoms tagged 0 stayed where the potentials put them, and those tagged 2 moved as one body. The undoped stacks' and crystalline oxides' values were calculated beforehand in the DFT code, with the same PAW files. A threshold shift is the vacuum step of a blank, which is the same stack with a layer of HfO₂, less this stack's.", "check_against_measurements": "This method missed its check: for six elements, differences between mean shifts were 0.32 V off, where 0.25 was allowed and predicting no change gives 0.44. That supports a large change's direction, and not its size. The other quantities are unchecked. No measured shift was compared for V. Measured with Y alone, in other stacks: −0.14 V for 0.1 nm of its oxide, and −0.22 V for 0.7 nm (Zheng et al., IEEE Transactions on Electron Devices, 2022).", "limits": "There is no silicon channel, gate metal or fixed charge, and the layer was put at the interface by hand. The potentials have no explicit long-range electrostatics. PET-MAD's energies favour large dipoles more than r²SCAN's do, so it probably exaggerates differences between layers. The slab's free faces can set its gap. The melt's height is fixed by an assumed volume for each oxide, which the added thickness mostly repeats.", "note": "This is one small glass. Its step scatters from glass to glass by 0.6 to 1.2 V, depending on the layer, so only the mean of many is a prediction. A state's shares are as the DFT code divides it among the atoms, and another division would give other shares.", "zero_of_the_shifts": "The blank only adds HfO₂ to HfO₂, which should shift nothing, yet its vacuum step lies 0.26 ± 0.05 V from that of the stack with no layer, for an unknown cause. So the zero of these shifts is unsure by about that much, and those from the blank were mostly more negative than the measured ones. This layer's mean shift is negative from the blank and positive from the stack with no layer, so the calculation doesn't show which way it moves a threshold.", "threshold_shift_of_all_cells_V": {"mean": -0.261, "standard_error": 0.068, "cells": 127, "mean_from_the_stack_with_no_layer": 0.007}, "r2SCAN": {"vacuum_step_hafnia_less_silica_eV": -0.692, "slab_gap_eV": 1.905, "highest_filled_state_shares": {"O": 0.94, "Si": 0.0, "Hf": 0.05, "V": 0.0, "Y": 0.01}, "lowest_empty_state_shares": {"O": 0.27, "Si": 0.0, "Hf": 0.01, "V": 0.72, "Y": 0.01}, "threshold_shift_V": -0.878, "largest_force_left_eV_per_angstrom": 0.042, "dopants": {"V": {"effective_coordination_number": 3.84, "oxygen_bond_angstrom": 1.709, "share_of_its_oxygens_on_Si": 0.07, "share_of_its_oxygens_on_Hf": 0.36}, "Y": {"effective_coordination_number": 5.29, "oxygen_bond_angstrom": 2.264, "share_of_its_oxygens_on_Si": 0.11, "share_of_its_oxygens_on_Hf": 0.56}}, "Si_O_Si_bridges": 47, "oxygens_on_one_Si": 2, "O_O_bonds": 0}, "structure_from_the_learned_potentials": {"cell_angstrom": [10.5, 10.5, 30.0], "elements": "O Si Si O O Si Si O O Si O O O O O O Si Si O O O O O Si O O O O O Si O O Si Si Si O O O O O Si O Si O O Si O Si O O O O O O Si Si Si O Si O Si O O O O O Si Si Si O O O O O O O Hf O O Hf Hf O Hf O Hf O O Hf O O O Hf O O Hf O Hf O O Hf O O O O Hf O O O Hf Hf O O O Hf O Hf O Hf O O O Hf O Hf O Hf O O O Hf O O Hf O O Hf O Hf O O O Hf O O O O V Y O O V V Y V O O O O O O O O Y Y O O O O", "tags": "011101101001001000001100111100000101100011010011010001100011010011011000122121121211212112122221111211222212211222212111211221121211122122112122111111111111111111111111", "positions_angstrom": [[3.617, 1.126, 7.547], [0.735, 1.181, 11.556], [8.247, 0.928, 12.02], [8.166, 0.981, 10.406], [2.63, 7.328, 5.721], [6.872, 6.074, 11.798], [3.338, 1.915, 12.868], [6.095, 4.151, 5.958], [8.335, 3.818, 14.864], [1.507, 3.139, 6.343], [9.418, 0.23, 6.174], [1.637, 8.058, 10.091], [2.141, 4.634, 6.104], [0.182, 6.115, 6.166], [6.047, 3.033, 10.398], [10.441, 2.784, 6.011], [6.279, 2.517, 6.148], [1.749, 6.162, 6.497], [7.219, 9.412, 7.026], [8.988, 1.961, 8.097], [7.882, 9.888, 12.466], [7.162, 2.041, 12.553], [2.459, 2.173, 5.447], [8.832, 9.543, 7.127], [6.43, 4.694, 12.535], [4.018, 9.144, 10.494], [7.764, 7.094, 12.825], [3.012, 1.706, 14.454], [9.32, 8.074, 6.731], [2.61, 7.685, 8.816], [4.846, 8.746, 6.487], [6.202, 2.205, 7.747], [6.778, 5.261, 6.948], [8.592, 8.465, 12.134], [9.443, 6.507, 7.102], [10.43, 6.333, 11.116], [4.549, 2.97, 12.618], [1.699, 2.822, 7.938], [9.465, 6.393, 8.734], [7.808, 2.2, 5.696], [0.895, 7.625, 11.503], [5.615, 6.962, 11.265], [3.26, 8.761, 6.264], [8.421, 8.015, 10.57], [5.09, 1.649, 5.431], [9.194, 1.832, 6.473], [3.109, 1.301, 9.917], [3.199, 10.492, 10.923], [9.324, 9.931, 8.626], [7.912, 5.529, 10.685], [3.969, 6.852, 9.13], [2.619, 8.9, 7.742], [6.53, 4.688, 8.448], [0.196, 1.412, 10.03], [6.06, 3.158, 12.017], [3.077, 2.262, 8.574], [6.088, 8.315, 7.394], [6.265, 6.781, 6.903], [9.092, 6.548, 10.242], [8.74, 0.874, 15.405], [3.602, 1.123, 5.916], [1.833, 2.239, 12.205], [8.343, 5.433, 6.603], [1.749, 6.509, 8.104], [9.839, 1.184, 12.436], [10.21, 8.569, 12.269], [5.746, 3.326, 8.825], [9.326, 0.928, 9.284], [4.918, 7.814, 10.084], [5.972, 8.356, 9.026], [3.092, 10.142, 5.414], [4.138, 3.494, 8.674], [4.017, 8.858, 16.099], [0.3, 7.912, 22.563], [0.348, 9.663, 24.518], [1.337, 7.837, 18.849], [1.714, 9.662, 23.043], [9.506, 9.67, 20.758], [8.697, 8.591, 14.844], [6.963, 2.655, 23.061], [0.309, 8.09, 20.54], [5.552, 0.91, 22.573], [8.084, 2.803, 19.411], [1.575, 2.723, 20.62], [9.555, 4.406, 24.153], [6.806, 9.626, 20.975], [8.407, 9.659, 24.583], [0.343, 4.419, 20.348], [2.009, 7.01, 16.675], [8.074, 4.405, 22.774], [6.503, 4.372, 18.93], [6.963, 6.156, 23.061], [3.15, 9.66, 24.577], [8.409, 6.159, 24.583], [1.714, 2.661, 23.04], [9.022, 0.926, 19.083], [5.138, 7.958, 20.47], [4.252, 2.446, 20.43], [1.324, 0.865, 18.727], [6.966, 9.657, 23.056], [1.46, 9.702, 20.931], [4.246, 9.691, 20.8], [5.593, 2.655, 24.533], [5.548, 4.404, 22.575], [1.713, 6.162, 23.042], [2.829, 7.912, 22.759], [0.893, 5.261, 18.475], [8.078, 7.907, 22.769], [9.553, 7.908, 24.153], [5.094, 4.384, 20.371], [6.638, 6.206, 20.893], [5.549, 7.9, 22.574], [8.408, 2.655, 24.586], [9.555, 0.908, 24.152], [5.594, 6.153, 24.534], [8.061, 9.628, 19.383], [0.298, 4.41, 22.561], [5.337, 0.755, 20.49], [9.222, 7.622, 19.231], [2.232, 4.282, 14.631], [0.35, 2.661, 24.518], [2.857, 2.254, 18.926], [6.754, 2.592, 20.905], [4.296, 4.409, 24.155], [5.593, 9.657, 24.524], [2.953, 6.245, 18.507], [1.163, 6.176, 20.966], [2.832, 0.909, 22.757], [1.953, 7.279, 12.61], [4.296, 7.908, 24.155], [4.088, 6.222, 20.355], [9.624, 2.693, 20.681], [0.145, 0.892, 20.386], [2.828, 4.414, 22.759], [0.349, 6.159, 24.519], [7.615, 6.156, 19.036], [0.302, 0.915, 22.561], [4.298, 0.908, 24.153], [3.938, 0.602, 18.329], [2.568, 2.843, 16.948], [8.08, 0.907, 22.766], [0.032, 6.824, 17.398], [3.151, 2.66, 24.57], [3.151, 6.162, 24.574], [8.647, 2.944, 17.342], [6.326, 7.368, 15.728], [9.029, 9.687, 16.017], [1.828, 6.421, 14.529], [1.639, 10.31, 11.429], [7.812, 9.51, 17.195], [2.012, 2.849, 15.387], [4.65, 7.184, 15.839], [5.505, 9.573, 17.532], [9.041, 2.607, 15.765], [8.959, 4.781, 19.691], [10.482, 9.1, 16.783], [8.505, 6.164, 17.216], [6.546, 8.046, 18.92], [3.946, 0.537, 12.255], [3.928, 8.206, 18.683], [4.425, 6.045, 17.133], [10.307, 6.336, 15.399], [8.172, 6.215, 15.091], [2.305, 9.482, 17.791], [6.537, 0.567, 18.879], [4.065, 6.536, 14.439], [3.457, 4.28, 19.012], [0.285, 2.591, 15.472]]}, "structure_after_r2SCAN": {"cell_angstrom": [10.5, 10.5, 30.0], "elements": "O Si Si O O Si Si O O Si O O O O O O Si Si O O O O O Si O O O O O Si O O Si Si Si O O O O O Si O Si O O Si O Si O O O O O O Si Si Si O Si O Si O O O O O Si Si Si O O O O O O O Hf O O Hf Hf O Hf O Hf O O Hf O O O Hf O O Hf O Hf O O Hf O O O O Hf O O O Hf Hf O O O Hf O Hf O Hf O O O Hf O Hf O Hf O O O Hf O O Hf O O Hf O Hf O O O Hf O O O O V Y O O V V Y V O O O O O O O O Y Y O O O O", "tags": "011101101001001000001100111100000101100011010011010001100011010011011000122121121211212112122221111211222212211222212111211221121211122122112122111111111111111111111111", "positions_angstrom": [[3.617, 1.126, 7.547], [0.772, 1.204, 11.543], [8.296, 0.984, 12.02], [8.192, 1.002, 10.408], [2.63, 7.328, 5.721], [6.926, 6.146, 11.882], [3.374, 1.974, 12.851], [6.095, 4.151, 5.958], [9.111, 4.291, 14.96], [1.507, 3.139, 6.343], [9.418, 0.23, 6.174], [1.655, 8.071, 10.092], [2.141, 4.634, 6.104], [0.182, 6.115, 6.166], [6.088, 3.05, 10.386], [10.441, 2.784, 6.011], [6.279, 2.517, 6.148], [1.749, 6.162, 6.497], [7.219, 9.412, 7.026], [8.988, 1.961, 8.097], [7.968, 9.939, 12.481], [7.212, 2.099, 12.552], [2.459, 2.173, 5.447], [8.832, 9.543, 7.127], [6.453, 4.737, 12.538], [4.041, 9.152, 10.521], [7.852, 7.201, 12.87], [3.11, 1.902, 14.458], [9.32, 8.074, 6.731], [2.61, 7.685, 8.816], [4.846, 8.746, 6.487], [6.202, 2.205, 7.747], [6.778, 5.261, 6.948], [8.671, 8.524, 12.114], [9.443, 6.507, 7.102], [10.487, 6.337, 11.108], [4.583, 3.012, 12.55], [1.699, 2.822, 7.938], [9.465, 6.393, 8.734], [7.808, 2.2, 5.696], [0.961, 7.606, 11.52], [5.667, 7.012, 11.292], [3.26, 8.761, 6.264], [8.51, 8.072, 10.557], [5.09, 1.649, 5.431], [9.194, 1.832, 6.473], [3.142, 1.301, 9.916], [3.226, 10.507, 10.944], [9.324, 9.931, 8.626], [7.951, 5.608, 10.748], [3.969, 6.852, 9.13], [2.619, 8.9, 7.742], [6.53, 4.688, 8.448], [0.23, 1.391, 10.008], [6.106, 3.21, 12.0], [3.077, 2.262, 8.574], [6.088, 8.315, 7.394], [6.265, 6.781, 6.903], [9.141, 6.58, 10.253], [9.723, 1.372, 15.51], [3.602, 1.123, 5.916], [1.874, 2.264, 12.181], [8.343, 5.433, 6.603], [1.749, 6.509, 8.104], [9.881, 1.243, 12.417], [10.289, 8.562, 12.282], [5.746, 3.326, 8.825], [9.343, 0.929, 9.282], [4.928, 7.816, 10.098], [5.972, 8.356, 9.026], [3.092, 10.142, 5.414], [4.138, 3.494, 8.674], [4.614, 9.438, 16.337], [1.158, 8.37, 22.664], [1.207, 10.122, 24.619], [2.188, 8.254, 18.908], [2.572, 10.12, 23.144], [10.37, 10.117, 20.846], [9.398, 9.054, 14.934], [7.821, 3.113, 23.162], [1.177, 8.535, 20.631], [6.41, 1.368, 22.674], [8.929, 3.298, 19.555], [2.438, 3.205, 20.76], [10.413, 4.864, 24.254], [7.653, 10.082, 21.076], [9.265, 10.118, 24.684], [1.201, 4.877, 20.477], [2.796, 7.293, 16.715], [8.933, 4.863, 22.876], [7.341, 4.857, 19.051], [7.821, 6.614, 23.162], [4.008, 10.118, 24.678], [9.267, 6.617, 24.684], [2.572, 3.119, 23.141], [9.818, 1.412, 19.236], [5.998, 8.38, 20.587], [5.095, 2.92, 20.587], [2.129, 1.413, 18.839], [7.824, 10.115, 23.158], [2.326, 10.152, 20.963], [5.09, 10.085, 20.957], [6.451, 3.113, 24.635], [6.406, 4.863, 22.676], [2.571, 6.62, 23.144], [3.687, 8.37, 22.86], [1.728, 5.68, 18.586], [8.936, 8.365, 22.871], [10.411, 8.366, 24.254], [5.949, 4.826, 20.499], [7.496, 6.666, 21.011], [6.407, 8.359, 22.675], [9.266, 3.113, 24.688], [10.413, 1.367, 24.253], [6.452, 6.612, 24.635], [8.904, 10.079, 19.493], [1.156, 4.869, 22.662], [6.134, 1.164, 20.56], [10.088, 8.053, 19.339], [3.184, 4.614, 14.788], [1.208, 3.119, 24.62], [3.714, 2.746, 19.086], [7.59, 3.043, 20.991], [5.154, 4.867, 24.256], [6.451, 10.116, 24.625], [3.785, 6.671, 18.593], [2.038, 6.638, 21.061], [3.69, 1.368, 22.858], [2.068, 7.252, 12.576], [5.155, 8.366, 24.256], [4.937, 6.64, 20.459], [10.48, 3.169, 20.815], [0.962, 1.366, 20.505], [3.686, 4.872, 22.86], [1.207, 6.617, 24.62], [8.472, 6.614, 19.176], [1.161, 1.373, 22.662], [5.156, 1.366, 24.255], [4.788, 1.057, 18.667], [3.611, 3.038, 16.98], [8.938, 1.366, 22.868], [0.866, 7.253, 17.48], [4.009, 3.119, 24.671], [4.009, 6.62, 24.675], [9.217, 3.377, 17.448], [6.899, 8.093, 15.923], [9.883, 10.137, 16.084], [2.52, 6.701, 14.574], [1.667, 10.326, 11.44], [8.711, 9.986, 17.3], [2.754, 3.237, 15.575], [5.21, 7.779, 15.95], [6.402, 9.917, 17.572], [9.805, 3.122, 15.922], [9.824, 5.244, 19.794], [11.304, 9.497, 16.83], [9.27, 6.646, 17.315], [7.419, 8.473, 19.029], [3.953, 0.562, 12.285], [4.814, 8.606, 18.794], [5.165, 6.489, 17.113], [11.025, 6.792, 15.481], [8.884, 6.777, 15.256], [3.187, 10.033, 18.116], [7.333, 0.898, 18.948], [4.685, 7.277, 14.452], [4.326, 4.722, 19.059], [1.057, 3.388, 15.955]]}, "run_times": ["melt and quench of 2 cells with the learned potential PET-MAD, 64 runs (168 atoms): 2,280 to 5,525 s each on 4 vCPUs (AMD EPYC, Intel Xeon).", "r²SCAN relaxation, 128 runs (168 atoms): 89 to 735 s each on 16 vCPUs (AMD EPYC, Intel Xeon).", "HSE06 single point, 4 runs (168 atoms): 454 to 712 s each on 16 vCPUs (AMD EPYC)."]}